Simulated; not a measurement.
{"material": "amorphous In₅₅Zn₄₅ oxide", "family": "amorphous oxide semiconductors", "design": {"base": "In", "second": "Zn", "second_percent": 45, "third": null, "third_percent": 0, "fourth": null, "fourth_percent": 0}, "nominal_atomic_percent": {"In": 24.18, "O": 56.04, "Zn": 19.78}, "method": "One cell of this glass, which learned potentials quenched from the melt and DFT then relaxed. One cell's values scatter about the glass's. Springs kept the hot anions from pairing. So fast a quench leaves more disorder than a real glass has, and the composition may really crystallise or unmix. VASP then calculated the cells in r²SCAN+rVV10 at one k-point, without spin. A learned potential proposes how the ions follow a strain or a field, and directions in which it slides are pinned. That can leave one cell's modulus a fifth too high. The moduli are Voigt's averages, an upper bound. Neighbours are counted within 1.32 times the cation's usual distance to its three nearest anions, and their means are over the cations. The mean bond length averages each kind of bond's median. The formation energy is from the elements' crystals and molecules, with no correction. The electrons' responses are plain r²SCAN's. The spectrum is of independent electrons on a finer mesh, with the empty bands raised by HSE06's shift. Tauc's line is fitted where α is 30,000 to 200,000 per cm, and no gap is given where it ends well below the cells' lowest transitions. The index is at 633 nm, from ε∞ in a finite field, with that spectrum's dispersion.", "check_against_measurements": {"summary": "Against measurements on dense films and bulk glasses of oxides and oxynitrides, this method's mean error, and its root-mean-square error in a change, were: density 1% low and 5% (45 cases); Young's modulus 18% low and 21% (29 cases); index 1% high and 3% (34 cases); dielectric constant κ 3% low and 37% (76 cases); Tauc gap 13% low and 23% (31 cases, and 1 with no value). Over amorphous materials of all sorts, they were 1% high and 2% for 50 bond lengths, and 1% high and 13% for 53 coordination numbers. No formation energy or thermal conductivity was compared.", "properties": {"density": {"bar": "met", "least_change_taken_as_resolved": "12%"}, "Young's modulus": {"bar": "missed, with an error in a change of 21% (23% among films), against a bar of 11% and 64% for predicting no change", "least_change_taken_as_resolved": "26%"}, "refractive index": {"bar": "missed, with an error in a change of 4.1% among films, against a bar of 3.5% and 19% for predicting no change", "least_change_taken_as_resolved": "7%"}, "dielectric constant κ": {"bar": "missed, with an error in a change of 37% (45% among films), against a bar of 15% and 90% for predicting no change", "least_change_taken_as_resolved": "57%"}, "mean bond length": {"bar": "missed, with an error in a change of 2.7% among films, against a bar of 2% and 22% for predicting no change", "least_change_taken_as_resolved": "4%"}, "mean coordination number": {"bar": "missed, with an error in a change of 13% (15% among films), against a bar of 10% and 69% for predicting no change", "least_change_taken_as_resolved": "17%"}}}, "atoms_in_the_cell": {"In": 24, "O": 56, "Zn": 20}, "density_g_per_cm3": 6.46, "youngs_modulus_gpa": 100.204, "mean_coordination": 4.909, "mean_bond_length_angstrom": 2.095, "formation_energy_ev_per_atom": -1.668, "bulk_modulus_gpa": 99.852, "shear_modulus_gpa": 37.593, "failures": [], "structure_from_the_learned_potential": {"cubic_cell_side_angstrom": 10.871, "positions_angstrom": {"In": [[0.684, 5.004, 5.512], [9.247, 10.256, 4.309], [8.77, 5.122, 7.932], [9.285, 2.535, 5.804], [2.417, 7.493, 1.337], [5.775, 2.905, 7.779], [7.899, 8.254, 9.709], [2.79, 4.251, 10.715], [6.622, 5.309, 5.307], [10.32, 6.496, 0.332], [3.369, 6.79, 4.545], [5.336, 4.994, 2.097], [5.438, 2.381, 0.2], [7.89, 7.551, 2.379], [1.604, 1.545, 5.814], [3.281, 9.048, 7.002], [2.994, 1.506, 8.753], [5.317, 10.322, 9.692], [9.035, 7.76, 6.292], [7.852, 0.016, 1.22], [8.488, 2.136, 9.297], [7.48, 10.742, 7.311], [1.949, 9.948, 3.65], [0.22, 10.013, 8.524]], "O": [[8.502, 1.438, 4.199], [0.31, 0.484, 4.493], [1.368, 8.528, 7.604], [2.162, 3.065, 4.184], [4.676, 5.282, 4.058], [6.092, 6.914, 1.65], [1.204, 0.79, 7.799], [6.488, 9.225, 8.289], [8.021, 4.026, 6.262], [9.283, 0.824, 10.646], [9.625, 10.651, 2.289], [9.26, 9.059, 8.196], [0.346, 3.179, 6.566], [1.417, 5.973, 3.669], [9.947, 3.718, 9.281], [3.986, 0.842, 10.577], [0.944, 10.369, 10.562], [3.382, 2.295, 6.732], [10.264, 6.081, 6.782], [6.468, 1.386, 1.749], [3.998, 10.595, 8.112], [0.962, 5.007, 0.97], [6.864, 9.366, 2.948], [7.3, 3.859, 8.87], [6.194, 1.293, 6.519], [10.272, 3.812, 4.112], [1.086, 7.541, 10.523], [2.439, 0.466, 2.237], [1.53, 2.571, 10.047], [2.007, 5.064, 8.84], [7.838, 9.531, 5.669], [6.246, 6.887, 9.575], [6.505, 1.293, 9.385], [8.826, 6.233, 9.798], [2.547, 5.706, 6.106], [7.026, 4.142, 3.495], [6.688, 9.519, 0.172], [7.42, 6.608, 7.051], [9.521, 6.177, 2.324], [4.809, 2.11, 4.16], [4.29, 3.281, 9.327], [3.908, 8.879, 0.374], [3.703, 5.989, 0.657], [3.822, 7.267, 8.35], [7.571, 7.001, 4.423], [9.055, 1.209, 7.462], [0.893, 8.616, 2.323], [5.104, 4.542, 6.645], [6.571, 4.085, 0.699], [10.253, 8.467, 4.737], [2.962, 10.535, 5.396], [0.09, 2.557, 1.652], [9.112, 8.322, 0.676], [4.799, 8.02, 5.8], [3.909, 3.363, 1.468], [3.459, 8.306, 3.105]], "Zn": [[0.823, 3.513, 8.391], [5.327, 8.748, 1.788], [0.339, 1.235, 0.235], [3.361, 2.044, 2.829], [10.855, 7.23, 3.435], [3.619, 5.306, 7.682], [1.08, 4.07, 2.804], [3.881, 3.687, 5.133], [10.713, 3.683, 0.125], [8.8, 4.605, 3.22], [1.673, 6.995, 8.713], [6.333, 8.603, 4.721], [6.995, 5.293, 10.246], [4.52, 0.901, 5.687], [10.252, 1.649, 3.113], [4.52, 7.216, 10.244], [6.658, 2.167, 3.527], [10.634, 9.504, 0.996], [5.762, 7.429, 7.643], [2.762, 10.505, 0.555]]}}, "structure_relaxed_by_dft": {"cubic_cell_side_angstrom": 10.843, "positions_angstrom": {"In": [[0.696, 4.996, 5.491], [9.201, 10.23, 4.291], [8.741, 5.103, 7.918], [9.267, 2.523, 5.787], [2.402, 7.444, 1.341], [5.758, 2.902, 7.741], [7.863, 8.216, 9.681], [2.787, 4.239, 10.682], [6.616, 5.308, 5.291], [10.3, 6.508, 0.322], [3.369, 6.792, 4.524], [5.326, 4.968, 2.098], [5.431, 2.361, 0.196], [7.875, 7.543, 2.368], [1.608, 1.547, 5.797], [3.25, 9.016, 6.983], [2.992, 1.493, 8.737], [5.286, 10.264, 9.675], [9.028, 7.751, 6.283], [7.833, 0.001, 1.211], [8.47, 2.13, 9.283], [7.461, 10.709, 7.326], [1.901, 9.912, 3.649], [0.204, 10.008, 8.501]], "O": [[8.477, 1.442, 4.174], [0.289, 0.492, 4.502], [1.325, 8.521, 7.559], [2.164, 3.065, 4.19], [4.662, 5.269, 4.06], [6.072, 6.89, 1.683], [1.216, 0.788, 7.77], [6.456, 9.179, 8.268], [7.982, 3.997, 6.259], [9.273, 0.83, 10.632], [9.605, 10.621, 2.285], [9.22, 9.054, 8.184], [0.352, 3.175, 6.544], [1.45, 5.969, 3.625], [9.92, 3.708, 9.256], [3.979, 0.828, 10.557], [0.952, 10.345, 10.513], [3.392, 2.302, 6.728], [10.243, 6.065, 6.772], [6.444, 1.364, 1.745], [3.998, 10.57, 8.066], [0.97, 5.02, 0.948], [6.86, 9.357, 2.954], [7.273, 3.836, 8.856], [6.197, 1.288, 6.487], [10.25, 3.825, 4.108], [1.099, 7.531, 10.478], [2.38, 0.464, 2.235], [1.539, 2.561, 10.023], [2.006, 5.044, 8.811], [7.826, 9.509, 5.672], [6.215, 6.849, 9.55], [6.505, 1.244, 9.348], [8.803, 6.217, 9.774], [2.496, 5.806, 6.113], [6.998, 4.127, 3.495], [6.664, 9.471, 0.182], [7.412, 6.588, 7.03], [9.502, 6.162, 2.299], [4.793, 2.068, 4.148], [4.301, 3.266, 9.319], [3.887, 8.846, 0.36], [3.707, 5.964, 0.657], [3.794, 7.266, 8.312], [7.591, 6.989, 4.412], [9.049, 1.204, 7.451], [0.884, 8.581, 2.308], [5.092, 4.557, 6.627], [6.582, 4.045, 0.72], [10.256, 8.463, 4.732], [2.934, 10.5, 5.379], [0.1, 2.572, 1.65], [9.083, 8.317, 0.67], [4.787, 8.011, 5.775], [3.896, 3.35, 1.469], [3.459, 8.306, 3.083]], "Zn": [[0.823, 3.489, 8.368], [5.286, 8.719, 1.804], [0.371, 1.241, 0.239], [3.343, 2.025, 2.814], [10.82, 7.199, 3.435], [3.595, 5.301, 7.639], [1.09, 4.068, 2.787], [3.908, 3.657, 5.106], [10.666, 3.693, 0.133], [8.773, 4.603, 3.209], [1.632, 6.97, 8.654], [6.323, 8.595, 4.72], [6.961, 5.262, 10.229], [4.51, 0.863, 5.692], [10.226, 1.651, 3.096], [4.483, 7.198, 10.193], [6.648, 2.142, 3.531], [10.614, 9.498, 0.98], [5.74, 7.396, 7.606], [2.752, 10.465, 0.565]]}}, "run_times": ["melt and quench on the learned potential PET-MAD-S 1.6, 6 runs (98 to 100 atoms): 5,509 to 9,706 s each on 4 vCPUs (AMD EPYC, Intel Xeon).", "r²SCAN+rVV10 relaxation in VASP, 6 runs (98 to 100 atoms): 1,051 to 4,420 s each on 16 vCPUs (AMD EPYC).", "r²SCAN response to a field in VASP, 4 runs (98 to 100 atoms): 3,193 to 4,821 s each on 16 vCPUs (AMD EPYC).", "r²SCAN+rVV10 force constants in VASP, 4 runs (98 to 100 atoms): 1,551 to 1,962 s each on 16 vCPUs (AMD EPYC, Intel Xeon).", "r²SCAN+rVV10 elastic constants in VASP, 6 runs (98 to 100 atoms): 2,269 to 5,732 s each on 16 vCPUs (AMD EPYC, Intel Xeon).", "HSE06 levels in VASP, 4 runs (98 to 100 atoms): 286 to 470 s each on 16 vCPUs (AMD EPYC).", "r²SCAN optical spectrum in VASP, 4 runs (98 to 100 atoms): 1,466 to 2,830 s each on 16 vCPUs (AMD EPYC)."]}